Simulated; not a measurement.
{"formula": "CoIr5", "space_group": "Amm2", "property": "Mössbauer parameters", "of": {"nucleus": "193Ir"}, "method": {"name": "r²SCAN", "program": "dft", "known_error": "These runs use the DFT code's usual PAW data, as the ground state did."}, "notes": ["The hyperfine field rests on the calculated magnetic order, leaves out its orbital and dipolar parts, which can be as large, and isn't given as a value. It has hardly been tested at this nucleus, and may be several times off.", "Spin–orbit coupling is left out, which can move the gradients at and beside Ir. In our tests it moved some heavy elements' by next to nothing, and Bi's in Bi₂Se₃ by over half.", "The gradients are those of the magnetic state, whose order, uneven filling of the orbitals or slight distortion can give a site a gradient or an asymmetry that the structure's symmetry forbids.", "The line was fitted to shifts from −2.26 to +0.26 mm/s, so one outside that range may be further off.", "The remaining notes are on the crystal's structure and ground state.", "r²SCAN puts the magnetic metals Cr, Fe and Co too low in energy beside many of their compounds, so one that has been made can seem unstable, most of all where that element is among its competing phases.", "r²SCAN can give a metal moments that are too large, or that the real one lacks, and can choose the wrong order."], "caution": "Some of these results are doubtful; see the notes after them.", "values": {"sites": {"Ir1": {"isomer_shift_mm_per_s": 0.17, "quadrupole_splitting_mm_per_s": -0.48, "Vzz_1e21_V_per_m2": -2.85, "asymmetry": 0.75, "Vzz_axis": "along b (towards a neighbouring Ir)", "contact_hyperfine_field_T": null}, "Ir2": {"isomer_shift_mm_per_s": 0.03, "quadrupole_splitting_mm_per_s": -0.37, "Vzz_1e21_V_per_m2": -2.27, "asymmetry": 0.62, "Vzz_axis": "along b (towards a neighbouring Ir)", "contact_hyperfine_field_T": null}, "Ir3": {"isomer_shift_mm_per_s": 0.29, "quadrupole_splitting_mm_per_s": -0.38, "Vzz_1e21_V_per_m2": -2.27, "asymmetry": 0.77, "Vzz_axis": "along c", "contact_hyperfine_field_T": null}, "Ir4": {"isomer_shift_mm_per_s": 0.24, "quadrupole_splitting_mm_per_s": -0.79, "Vzz_1e21_V_per_m2": -5.12, "asymmetry": 0.18, "Vzz_axis": "along b (towards a neighbouring Ir)", "contact_hyperfine_field_T": null}, "Ir5": {"isomer_shift_mm_per_s": 0.11, "quadrupole_splitting_mm_per_s": -0.36, "Vzz_1e21_V_per_m2": -2.23, "asymmetry": 0.57, "Vzz_axis": "along c", "contact_hyperfine_field_T": null}}, "mean_isomer_shift_mm_per_s": 0.17}, "structure": {"cell": {"a": 4.338, "b": 2.717, "c": 14.057}, "sites": [["Co", "2a", 0, 0, 0], ["Ir", "2a", 0, 0, 0.3358], ["Ir", "2a", 0, 0, 0.6628], ["Ir", "2b", 0.5, 0, 0.1072], ["Ir", "2b", 0.5, 0, 0.4454], ["Ir", "2b", 0.5, 0, 0.7777]], "relaxed_in": "r²SCAN", "starting_structure": "a calculated one from the Alexandria database"}, "ground_state": {"method": "r²SCAN", "program": "dft", "energy_above_hull_meV_per_atom": 56, "magnetic_order": "antiferromagnetic"}, "notes_on_the_results": {"notes": ["The parameters are for atoms at rest. Velocities are for the γ ray of 73 keV. The splitting has the sign of eQVzz, for the ground level's tabulated quadrupole moment Q of +751 mb (Stone, IAEA, INDC(NDS)-0833, 2021). A site's number counts its element's sites in the structure's order.", "At Ir1 the calculation gives a contact hyperfine field of size 15.4 T.", "At Ir2, a coarser mesh of k-points changes the quadrupole splitting by 0.04 mm/s.", "At Ir2 the calculation gives a contact hyperfine field of size 25.0 T.", "At Ir3, a coarser mesh of k-points changes the quadrupole splitting by 0.07 mm/s.", "At Ir3 the calculation gives a contact hyperfine field of size 12.2 T.", "At Ir4, a coarser mesh of k-points changes the quadrupole splitting by 0.05 mm/s.", "At Ir4 the calculation gives a contact hyperfine field of size 29.3 T.", "At Ir5, a coarser mesh of k-points changes the quadrupole splitting by 0.02 mm/s.", "At Ir5 the calculation gives a contact hyperfine field of size 4.5 T.", "By Löwdin's projections in the DFT code, Ir1's d orbitals hold 7.88 electrons, and dxy + dx²−y² − (dxz + dyz)/2 − dz² is −0.05, with z along the axis of Vzz; Ir2's d orbitals hold 7.90 electrons, and dxy + dx²−y² − (dxz + dyz)/2 − dz² is −0.03, with z along the axis of Vzz; Ir4's d orbitals hold 7.91 electrons, and dxy + dx²−y² − (dxz + dyz)/2 − dz² is −0.04, with z along the axis of Vzz. These counts move charge from anions to cations, so they compare only between sites with like neighbours, and to about 0.03 electron. A positive imbalance makes Vzz more positive, but uneven p orbitals, which aren't counted, often outweigh it.", "The isomer shift is against Ir metal, from the density at the nucleus by a straight line that is fitted to the measured shifts of 7 sites. So few sites make the known error itself unsure, and five of them are complex ions, which we calculated in salts of our own choice.", "The remaining notes are on the crystal's structure and ground state.", "Another structure of this formula, one from Alexandria in space group Cmmm, lies 41 meV per atom below the crystal."]}, "run_times": {"this_property": ["r²SCAN single point with electric field gradients, 3 runs (12 atoms, 1,122 k-points, spin-polarised): 60 s to 2.9 min each on 16 vCPUs (Intel Xeon), summing to 5.0 min.", "r²SCAN search for the lowest filling of the orbitals with electric field gradients (12 atoms, 1,122 k-points, spin-polarised): 4.3 min on 16 vCPUs (Intel Xeon).", "r²SCAN single point with electric field gradients on a coarser k-mesh as a check (12 atoms, 540 k-points, spin-polarised): 1.9 min on 4 vCPUs (Intel Xeon).", "r²SCAN single point (12 atoms, 540 k-points, spin-polarised): 55 s on 16 vCPUs (AMD EPYC).", "Together these used 2.9 vCPU-hours."]}}